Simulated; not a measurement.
{"formula": "Ni5Rh4", "space_group": "I4/mmm", "property": "magnetic ground state among collinear orders", "method": {"name": "r²SCAN", "program": "dft", "known_error": "On metals of V to Ni other than oxides and halides in our tests, it told rightly whether a magnet has a net moment or is an antiferromagnet in 82 of 96, made strong magnets' net moments 14% too large on average, and gave moments to 13 of 22 that have no magnetic order. Its competing phases and elements may have used any of our builds. Put on one zero, their energies agreed within 0.13 meV per atom in nine of ten, but about one magnetic run in fifty ended in another state."}, "notes": ["The moments are spins alone, and a site's is that within a sphere whose radius is about 0.4 of its atom's shortest bond.", "A label such as Ni1 counts that element's sites, in the structure's order.", "Moments that are too large can reverse the polarisation's sign, as they do in iron.", "In our tests r²SCAN made most magnetic metals' net moments too large, a few by over half. A weak moment can be several times too large, and even a large one may not be real."], "caution": "Some of these results are doubtful; see the notes after them.", "structure": {"cell": {"a": 7.739, "c": 3.678}, "sites": [["Ni", "2a", 0, 0, 0], ["Ni", "8h", 0.3351, 0.3351, 0], ["Rh", "8i", 0.326, 0, 0]], "relaxed_in": "r²SCAN", "starting_structure": "a calculated one from the Alexandria database"}, "values": {"magnetic_order": "ferromagnetic", "kind_of_order_is_decided_in_this_method": true, "net_moment_μB_per_formula_unit": 8.23, "magnetisation_T": 0.87, "site_moments_μB": {"Ni1": 1.04, "Ni2": 0.97, "Rh": 0.93}, "spin_polarisation_at_fermi_level_percent": -38, "list_of_orders": [{"order": "parallel spins", "energy_meV_per_magnetic_atom": 0}, {"order": "spins opposed in all of the Ni2–Ni2 pairs at 2.62 Å (0.7 μB on Ni and 0.1 μB on Rh)", "energy_meV_per_magnetic_atom": 55}, {"order": "spins opposed in half of the Ni2–Rh pairs at 2.56 Å, none at 2.60 Å and half of the Ni2–Ni2 pairs at 2.62 Å (0.6 μB on Ni and 0.3 μB on Rh)", "energy_meV_per_magnetic_atom": 66}]}, "ground_state": {"method": "r²SCAN", "program": "dft", "energy_above_hull_meV_per_atom": 29}, "notes_on_the_results": {"notes": ["By their coarse meshes of k-points, the list's energies can be several meV off.", "The polarisation is averaged over about 0.1 eV, and is negative since it favours the minority spin.", "This is the lowest state found from 11 collinear starts. The list's distances and energies, per Ni or Rh atom, are from rougher runs with fewer k-points, on the structure relaxed from parallel spins. With the two compared states relaxed and with the full k-points, the best other state (spins opposed in none of the Ni2–Rh pairs at 2.56 Å, all at 2.60 Å and all of Ni2–Ni2 at 2.62 Å) lies 50 meV per Ni or Rh atom higher. The list leaves out further states, from +72 up.", "The ground state leaves out spin–orbit coupling, which is strong on Rh, and can change or remove the moments, and with them the order and any gap."]}}